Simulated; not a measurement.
{"formula": "LaCu4Si3", "space_group": "P4/mmm", "property": "orbital make-up of the electronic states", "method": {"name": "r²SCAN, with Löwdin's projections of the states", "program": "our DFT code", "known_error": "In our tests on 61 crystals, our DFT code and VASP agreed within 0.05 eV on a centre and 1 point on a share nine times in ten, but another choice of orbitals often changes a share by 10 to 60% of itself, and typically moves a centre by 0.1 eV, or by 0.3 for an early metal's d and 0.7 for a metal's p."}, "notes": ["Our DFT code projects the states on free atoms' orbitals, made orthogonal by Löwdin's method, and our own script averages over energy, so counts and shares are approximate.", "A shell's centre is the mean energy of the middle 80% of its filled states, over all its element's atoms, and its marks are the means around their 10% and 90% points. Its count includes its share of the bonds, so a formally empty shell has one too.", "Energies are from the Fermi level, and states are counted down to −12 eV, or −17 for La 5d and Si 3p. A shell may have gaps between its marks, so its centre is a mean and needn't be a level. Weight in a distant band can pull a mark far out, and the centre too.", "Densities of states are of both spins, and are converged to about 5%, except beside narrow peaks and in dips. Those at the Fermi level are averaged over about 0.1 eV, so beside a steep edge they take in its tail.", "The rest of the states lies in shells that aren't named, such as most elements' outer s, or in no orbital, as between the atoms. Most metals' empty p shells aren't projected on, so their neighbours' counts and shares take in part of that weight.", "The d shell of La is wide enough to take in part of the neighbours' states, so its weight in the filled states and at the Fermi level can be too high.", "The f shell of La is empty in the free atom, so its count is mixed in from other states, and its weight in the filled states and at the Fermi level depends much on the projection."], "structure": {"cell": {"a": 4.091, "c": 7.546}, "sites": [["La", "1a", 0, 0, 0], ["Cu", "4i", 0, 0.5, 0.3293], ["Si", "1b", 0, 0, 0.5], ["Si", "2h", 0.5, 0.5, 0.1595]], "relaxed_in": "r²SCAN", "starting_structure": "a calculated one from the Alexandria database"}, "values": {"filled_shells": {"La 5d": {"electrons_per_atom": 2.5, "centre_eV": -2.8, "lower_mark_eV": -8.2, "upper_mark_eV": -0.4}, "La 4f": {"electrons_per_atom": 0.2, "centre_eV": -2.13, "lower_mark_eV": -5.7, "upper_mark_eV": -0.2}, "Cu 3d": {"electrons_per_atom": 9.7, "centre_eV": -3.4, "lower_mark_eV": -4.5, "upper_mark_eV": -2.2}, "Si 3p": {"electrons_per_atom": 3.2, "centre_eV": -3.29, "lower_mark_eV": -6.5, "upper_mark_eV": -0.6}}, "states_at_the_fermi_level_per_eV_per_atom": 0.35, "mean_states_per_eV_per_atom_in_ranges_from_the_fermi_level": {"−1.5 to 0 eV": 0.5, "−0.3 to 0 eV": 0.41, "0 to 0.3 eV": 0.3, "0 to 1.5 eV": 0.24}, "shares_at_the_fermi_level_percent": {"Si 3p": 43, "Cu 3d": 20, "La 5d": 20, "La 4f": 3, "the rest": 14}, "states_at_the_fermi_level_per_eV_per_atom_of_its_element": {"La 5d": 0.55, "La 4f": 0.078, "Cu 3d": 0.14, "Si 3p": 0.4}}, "ground_state": {"method": "r²SCAN", "program": "our DFT code", "energy_above_hull_meV_per_atom": 69, "magnetic_order": "none"}, "notes_on_the_results": {"notes": ["Within 1.5 eV of the Fermi level the density of states, per eV and atom and averaged over about 0.1 eV, is highest (0.63) at −1.25 eV. Within 1.5 eV of the Fermi level it is lowest (0.18) at +0.90 eV."]}, "run_times": {"this_property": ["Our DFT code, r²SCAN single point with density of states (8 atoms, 405 k-points, 2,304-point k-mesh for the density of states): 10 s on 16 vCPUs (AMD EPYC)."]}}